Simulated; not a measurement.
{"formula": "UNi2Si2", "space_group": "I4/mmm", "property": "Bader charges", "method": {"name": "r²SCAN, with Bader's analysis of the density", "program": "our DFT code", "known_error": "In our tests on over 100 crystals, our DFT code's and VASP's mean charges of an element differed by 0.01 e in the median, and by about 0.3 e at most, in perchlorates, where our DFT code's match a calculation with all the electrons."}, "notes": ["A Bader charge is not an oxidation state: in a salt it's usually smaller, and in an alloy it also counts how the atoms share the space.", "Our own script averages the atoms' charges, and gives any maximum of the density on a bond between two like atoms of a non-metal or metalloid to those atoms.", "Electrons between the atoms, as in an electride, count as an atom's unless the density has a maximum there.", "The values leave out spin–orbit coupling.", "The remaining notes are on the crystal's structure and ground state.", "A partly filled 5f shell has several states in r²SCAN, and a calculation can end in one that is up to 0.1 eV per atom above the lowest, with another gap and another ranking of the magnetic orders. In our tests, r²SCAN's volumes for metals with moments on uranium ran from 4% too small to 7% too large.", "DFT can miss strong correlation in the 5f bands of uranium, so the real states at the Fermi level may be quite different.", "r²SCAN can give a metal moments that are too large, or that the real one lacks, and can choose the wrong order."], "caution": "The crystal's structure or ground state is in some doubt; see the notes after the results.", "values": {"mean_charges_e": {"U": 1.61, "Ni": -0.59, "Si": -0.21}, "mean_basin_volumes_Å3": {"U": 19.4, "Ni": 13.2, "Si": 14.5}}, "structure": {"cell": {"a": 4.009, "c": 9.295}, "sites": [["U", "2a", 0, 0, 0], ["Ni", "4d", 0, 0.5, 0.25], ["Si", "4e", 0, 0, 0.3719]], "relaxed_in": "r²SCAN", "starting_structure": "a measured one from the Crystallography Open Database"}, "ground_state": {"method": "r²SCAN", "program": "our DFT code", "energy_above_hull_meV_per_atom": 0, "magnetic_order": "antiferromagnetic"}, "notes_on_the_results": {"notes": ["The remaining notes are on the crystal's structure and ground state.", "The ground state's moments on uranium are the spins alone, without the orbital moments that spin–orbit coupling brings. The real moments on uranium, and their order, may be quite different, and in many such metals they vanish."]}, "run_times": {"this_property": ["Our DFT code, r²SCAN single point with Bader charges (10 atoms, 576 k-points, spin-polarised): 72 s on 4 vCPUs (AMD EPYC)."]}}